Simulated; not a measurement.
{"what": "the Ti 2p, Hf 4f and O 1s XPS lines at a defect", "defect": "H in place of O", "place": "1.8 Å from the electrode's outer plane at interface 1", "stack": "monoclinic HfO₂(010) between TiN(001) electrodes", "series": ["XPS lines: Impurities in place of O at interface 1, in a stack of monoclinic HfO₂(010) between TiN(001) electrodes, by the element", "XPS lines: H in place of O at the interface, for monoclinic HfO₂ between electrodes, by the electrode"], "model": "The clean cell has 288 atoms and an area of 107 Å², with sides of 10.6 and 10.7 Å. It repeats the electrode and the oxide with no vacuum, so it's a shorted capacitor with two interfaces, whose outer planes of metal are 21.5 Å apart. The electrode is 5 atomic planes of rock-salt TiN(001). It's strained by +2.5% and −3.0% in the plane, to fit the oxide, which has r²SCAN's lattice. The oxide has its exact formula, with no further oxygen for the electrode. From interface 1 to 2, its planes of 8 cations have 12, 12, 16, 16, 16, 16, 13 and 11 O atoms before, between and after them. The electrode has drawn O outwards, so that the oxide's outer layers are rebuilt and have O vacancies of their own. The learned potential PET-MAD annealed its faces from 2200 K, with springs that kept the electrode whole and the layers from mixing. r²SCAN took the lowest of 3 such stacks, tried 14 local disturbances on it (none of the last round lowered it by over 0.06 eV), and relaxed its atoms and period. It is one model, and a real interface has many structures. ", "method": "XPS binding energies by ΔSCF in VASP 6.6.1, with plane waves to 420 eV and PAW potentials, in the meta-GGA r²SCAN, the meta-GGA LAK and the GGA PBEsol, each self-consistent. A binding energy is the total energy with one core electron taken from one atom, less the ground state's, with the atoms held. The valence electrons relax about the hole. The hole is spherical and has no spin, and the other core electrons are frozen, so there are no multiplets, spin–orbit splittings, satellites or widths. The structures were relaxed beforehand in our DFT code's r²SCAN. The runs have the one k-point (¼, ¼, 0), 0.2 eV of Gaussian smearing and no spin. The electron goes to the Fermi level, so the cell stays neutral. The hole's periodic images are removed by this study's own model of a Gaussian charge between grounded plates, with the oxide's calculated optical permittivity. The metal's electrons screen the hole, partly on its own atom, whose gain is counted in the bands within about 1 eV of the Fermi level. Holes are made only in the metal and within about 5.5 Å of it, since in so small a cell a further one and its images can pull the oxide's conduction band down to the Fermi level. The defect has the lowest form that a search found near its site, from starts that were built by rule or proposed by learned potentials. It's named as it was built, and its bonds show what it became. Only a few of the added and near atoms have a hole. Most near ones were picked for a bond to an added atom or for the largest change of their potential in our DFT code, so they aren't typical. The Fermi level sets its charge. Its own images are removed by that model too, with the static permittivity and a charge that is fitted to the far atoms' levels. The PAW files are H, Hf_sv_GW, N, O and Ti_sv. Where mixing didn't settle, a run went on by direct minimisation, and any error from FEXCP is that first try's.", "known_errors": "Against measurements, this study's HSE06 values (r²SCAN's at metals) were off on average by 0.32 eV (28.4%) in 55 shifts of atoms at interfaces or defects (with the right sign in 50 of the 51 of 0.3 eV or more), 0.33 eV (12.1%) in 16 shifts between layers (with the right sign in 16 of the 16 of 0.3 eV or more) and 0.42 eV (42% of a typical shift of 1 eV) in 38 lines counted from another element's or from a metal's Fermi level. Our marks are 25% with nine right signs in ten for each of the first two groups, and 0.5 eV for the third. By those, the first misses. Without GeO₂'s values, whose miss led us to change Ge's PAW file, the first group was 0.29 eV (26.6%) off, and the first misses. 49 more measured values have no calculated one. A measured peak's assignment to a bonding is itself often inferred, and some were measured on another shell, as Ga's and Ge's 3d. Of the shifts in the first two groups, O's 12 were 0.50 eV (32.1%) off. As a test of the frozen core, HSE06's shifts between gas molecules were set against all-electron ΔSCF in PySCF: Ti 2p was, in one shift, 0.29 eV (7%) too large; Hf 4f was, on average over 3 shifts, 0.29 eV (21%) too large; O 1s was, on average over 15 shifts, 0.02 eV (1%) off. The oxide's binding energies include this model's interface dipole, and are probably too high: against 18 measurements, such stacks' barriers for electrons in our DFT code's HSE06 were 0.8 eV off on average (25%) with oxidised interfaces and 1.3 eV (42%) with stoichiometric ones, mostly too low. In r²SCAN, in two stacks on Ru, a 4 × 4 mesh of k-points lowered the metal's line by 0.12 to 0.13 eV, which can be most of a metal atom's shift, and six of the oxide's by up to 0.06 eV (6% of a shift of 1 eV). In four stacks, twice the area moved eight of the oxide's lines by −0.07 to +0.12 eV. It raised most those whose hole draws part of an electron into the oxide, as happens where the barrier is low. ", "notes": ["The electrode has drawn O outwards, so that the oxide's outer layers are rebuilt and have O vacancies of their own. ", "No value is given where the hole and its periodic images pull an empty level of the oxide down to the Fermi level, and so draw electrons from the metal, which sudden photoemission need not do. That is so in r²SCAN, LAK and PBEsol for Hf254 in the clean stack, Hf156 in the clean stack and Hf253 in the clean stack.", "A hole within 3.5 Å of the metal can take much of an electron from it. Its value is then that of this well-screened state, which lies up to about 1 eV under the poorly screened one, may hold only part of the line's intensity, and doesn't count in a mean line. That is so in r²SCAN, LAK and PBEsol for Hf134 in the clean stack and Hf134 with the defect."], "conventions": "A shift is positive where the binding energy is higher, and counts from a layer's mean line in the clean stack: Ti 2p from that of the electrode and Hf 4f and O 1s from that of the monoclinic HfO₂(010). A mean line is that of the layer's regular inner atoms, with their mean initial state and the mean screening of up to three of them. In the oxide they are those 3 to 5.5 Å from the metal, which screens them more than it would a thick film, and so unevenly that this zero is uncertain by a few tenths of an eV. A shift's initial-state part is that of the core's Kohn–Sham level in the ground state, and its final-state part is the rest, which comes from how the hole is screened. Each binding energy is calculated as a difference from the same line in a gas, and put on an absolute scale by the measured Ti 2p₃/₂ at 465.4 eV in TiCl₄ (as given in Kahk, Faraday Discuss., 236, 364, 2022) and O 1s at 539.9 eV in H₂O (as given in Huang, J. Chem. Theory Comput., 20, 7990, 2024). A shift uses no measured value. Bader charges are our DFT code's, in r²SCAN, without the hole. Atoms keep their numbers in the clean stack. A depth counts from the plane that divides two layers, which an interface's own atoms can lie on either side of. Added atoms follow the last. A change is an atom's binding energy with the defect, less its own in the clean stack. Places in Å count from the defect's centre, with z across the layers.", "mean_lines_of_the_clean_stack": [{"line": "Ti 2p", "layer": "electrode", "inner_atoms": 12, "of_which_a_hole_counts_in_the_mean": 1, "shift_eV": "the zero", "Ti 2p₃/₂ binding energy from the Fermi level, eV": {"r²SCAN": 455.09, "LAK": 454.97, "PBEsol": 455.52}, "standard_deviation_of_their_initial_state_shifts_in_PBEsol_eV": 0.02}, {"line": "Hf 4f", "layer": "monoclinic HfO₂(010)", "inner_atoms": 9, "of_which_a_hole_counts_in_the_mean": 0, "shift_eV": "the zero", "standard_deviation_of_their_initial_state_shifts_in_PBEsol_eV": 0.33}, {"line": "O 1s", "layer": "monoclinic HfO₂(010)", "inner_atoms": 25, "of_which_a_hole_counts_in_the_mean": 3, "shift_eV": "the zero", "O 1s binding energy from the Fermi level, eV": {"r²SCAN": 531.34, "LAK": 531.37, "PBEsol": 531.31}, "standard_deviation_of_their_initial_state_shifts_in_PBEsol_eV": 0.31, "part of the line that is screening by the other layers, in the continuum model, eV": -0.27}], "the_same_atoms_in_the_clean_stack": [{"atom": "Ti105", "place": "in the electrode's outer plane at interface 1", "bonds_angstrom": {"N75": 2.063, "N101": 2.081, "O126": 2.1, "N106": 2.114, "N98": 2.137, "N102": 2.137}, "bader_charge": 1.89, "Ti 2p shift, eV": {"r²SCAN": 0.1, "LAK": 0.11, "PBEsol": 0.08}, "parts_of_PBEsol's_shift_eV": {"initial_state": 0.09, "final_state": -0.01}, "Ti 2p₃/₂ binding energy from the Fermi level, eV": {"r²SCAN": 455.19, "LAK": 455.07, "PBEsol": 455.6}}, {"atom": "Hf134", "place": "2.4 Å into the monoclinic HfO₂(010) from the electrode's outer plane at interface 1", "bonds_angstrom": {"O126": 1.966, "O138": 2.002, "O127": 2.066, "O146": 2.147, "O121": 2.207, "N106": 2.317}, "bader_charge": 2.65, "Hf 4f binding energy from the Fermi level, less that of gaseous HfF₄ from the vacuum, eV": {"r²SCAN": -8.48, "LAK": -8.31, "PBEsol": -8.54}, "its_gain_of_electrons_with_the_hole_in_r²SCAN": 0.48}, {"atom": "O137", "place": "4.2 Å into the monoclinic HfO₂(010) from the electrode's outer plane at interface 1", "bonds_angstrom": {"Hf154": 1.884, "Hf129": 2.016}, "bond_angles_degrees": [177], "bader_charge": -1.26, "O 1s shift, eV": {"r²SCAN": -1.03, "LAK": -1.02, "PBEsol": -1.0}, "parts_of_PBEsol's_shift_eV": {"initial_state": -1.0, "final_state": 0.0}, "O 1s binding energy from the Fermi level, eV": {"r²SCAN": 530.3, "LAK": 530.35, "PBEsol": 530.32}, "its_gain_of_electrons_with_the_hole_in_r²SCAN": 0.0}], "with_the_defect": [{"place": "1.8 Å into the monoclinic HfO₂(010) from the electrode's outer plane at interface 1", "new_bonds_angstrom": {"Ti105–H289": 1.92, "Hf129–H289": 1.99, "Hf134–O137": 2.19, "Hf134–H289": 1.95}, "atoms_with_a_hole": [{"atom": "Ti105", "which": "bonded to the added H", "place": "in the electrode's outer plane at interface 1", "bonds_angstrom": {"H289": 1.921, "N75": 2.011, "N106": 2.071, "N101": 2.102, "N102": 2.133, "N98": 2.14}, "bader_charge": 1.77, "Ti 2p shift, eV": {"r²SCAN": -0.22, "LAK": -0.22, "PBEsol": -0.22}, "parts_of_PBEsol's_shift_eV": {"initial_state": -0.3, "final_state": 0.08}, "Ti 2p₃/₂ binding energy from the Fermi level, eV": {"r²SCAN": 454.88, "LAK": 454.75, "PBEsol": 455.3}, "change_eV": {"r²SCAN": -0.32, "LAK": -0.32, "PBEsol": -0.3}, "parts_of_PBEsol's_change_eV": {"initial_state": -0.39, "final_state": 0.09}}, {"atom": "Hf134", "which": "bonded to the added H", "place": "2.6 Å into the monoclinic HfO₂(010) from the electrode's outer plane at interface 1", "bonds_angstrom": {"H289": 1.949, "O138": 2.009, "O127": 2.018, "O137": 2.186, "O146": 2.198, "O121": 2.501, "N106": 2.524}, "bader_charge": 2.61, "Hf 4f binding energy from the Fermi level, less that of gaseous HfF₄ from the vacuum, eV": {"r²SCAN": -8.13, "LAK": -7.97, "PBEsol": -8.15}, "its_gain_of_electrons_with_the_hole_in_r²SCAN": 0.64, "change_eV": {"r²SCAN": 0.35, "LAK": 0.34, "PBEsol": 0.39}, "parts_of_PBEsol's_change_eV": {"initial_state": 0.68, "final_state": -0.29}}, {"atom": "O137", "which": "2.3 Å from the defect's centre", "place": "3.6 Å into the monoclinic HfO₂(010) from the electrode's outer plane at interface 1", "bonds_angstrom": {"Hf154": 2.077, "Hf134": 2.186, "Hf129": 2.229}, "bond_angles_degrees": [103, 127, 130], "bader_charge": -1.34, "O 1s shift, eV": {"r²SCAN": -0.2, "LAK": -0.21, "PBEsol": -0.17}, "parts_of_PBEsol's_shift_eV": {"initial_state": 0.08, "final_state": -0.25}, "O 1s binding energy from the Fermi level, eV": {"r²SCAN": 531.14, "LAK": 531.16, "PBEsol": 531.15}, "its_gain_of_electrons_with_the_hole_in_r²SCAN": 0.0, "change_eV": {"r²SCAN": 0.84, "LAK": 0.81, "PBEsol": 0.83}, "parts_of_PBEsol's_change_eV": {"initial_state": 1.08, "final_state": -0.25}}], "near_atoms_angstrom": {"H289": [0.0, 0.0, 0.0], "Ti105": [0.06, 0.23, -1.91], "Hf134": [-1.47, 0.96, 0.84], "Hf129": [1.77, -0.21, 0.89], "O137": [0.44, 1.3, 1.85], "O146": [-2.18, -1.08, 0.45], "O123": [1.3, -2.07, 0.42], "N102": [-0.27, -1.87, -1.79], "N101": [2.09, -0.19, -1.56], "N106": [-1.94, 0.71, -1.63], "O141": [0.08, -1.19, 2.54], "Hf136": [-0.73, -2.51, 1.15], "N98": [0.39, 2.34, -1.8], "O122": [2.54, 1.81, 0.38], "Ti118": [-2.24, -1.44, -1.84], "Ti113": [1.75, -2.32, -1.69], "O127": [-1.74, 2.9, 0.35]}, "PBEsol's initial-state changes of the near atoms' lines, with no hole, eV": {"Ti105 2p": -0.39, "Hf134 4f": 0.68, "Hf129 4f": 0.51, "O137 1s": 1.08, "O146 1s": 0.07, "O123 1s": 0.27, "N102 1s": 0.0, "N101 1s": 0.16, "N106 1s": 0.04, "O141 1s": 0.26, "Hf136 4f": -0.14, "N98 1s": 0.09, "O122 1s": 0.19, "Ti118 2p": -0.07, "Ti113 2p": -0.14, "O127 1s": 0.09}}], "agreement_of_the_functionals_on_the_changes": {"margin": 0.1, "all methods": {"on_each_atom's_sign": {"agree": 3, "disagree": 0}, "on_each_pair's_order": {"agree": 3, "disagree": 0}}, "LAK against r²SCAN": {"on_each_atom's_sign": {"agree": 3, "disagree": 0}, "on_each_pair's_order": {"agree": 3, "disagree": 0}, "mean_difference": -0.0133, "mean_absolute_difference_as_percent_of_the_mean_size": 2.6, "mean_absolute_difference_in_changes_between_atoms_as_percent_of_their_mean_size": 2.6}, "PBEsol against r²SCAN": {"on_each_atom's_sign": {"agree": 3, "disagree": 0}, "on_each_pair's_order": {"agree": 3, "disagree": 0}, "mean_difference": 0.0167, "mean_absolute_difference_as_percent_of_the_mean_size": 4.6, "mean_absolute_difference_in_changes_between_atoms_as_percent_of_their_mean_size": 4.3}}, "median minutes for one hole on 32 CPUs, with each functional starting from the last one's orbitals": {"PBEsol": 17.4, "r²SCAN": 15.2, "LAK": 17.1}, "run_times": ["single points of the ground state in VASP, in PBEsol, then r²SCAN, then LAK, 2 runs (288 atoms): 1,569 to 6,211 s each on 32 vCPUs (AMD EPYC, Intel Xeon).", "single points with a core hole in VASP, in PBEsol, then r²SCAN, then LAK, 13 runs (288 atoms): 1,412 to 11,278 s each on 32 vCPUs (AMD EPYC, Intel Xeon)."]}